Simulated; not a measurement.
{"formula": "PdCu4Al5", "space_group": "P4/mmm", "property": "plasma frequency and Fermi velocity", "method": {"name": "r²SCAN", "program": "The DFT code and BoltzTraP2 26.3.1", "known_error": "In our tests on 28 metals, its plasma frequencies missed the measured ones by 13% in the median and were mostly too high, most of all in the magnets Fe and FeSn, at 1.7 and 2.6 times the measured."}, "notes": ["BoltzTraP2 interpolated the bands from 6727 irreducible k-points. The sums over the Fermi surface are at 300 K, without spin–orbit coupling. The plasma frequency is Drude's, unscreened. All electrons are taken to have one mean free path λ, which isn't calculated. Correlations that make electrons heavier are left out."], "structure": {"cell": {"a": 3.047, "c": 14.226}, "sites": [["Pd", "1a", 0, 0, 0], ["Cu", "2g", 0, 0, 0.207], ["Cu", "2g", 0, 0, 0.4026], ["Al", "1d", 0.5, 0.5, 0.5], ["Al", "2h", 0.5, 0.5, 0.1051], ["Al", "2h", 0.5, 0.5, 0.3035]], "relaxed_in": "r²SCAN", "starting_structure": "a calculated one from the Alexandria database"}, "values": {"plasma_frequency_eV": 6.16, "rms_fermi_velocity_1e5_m_per_s": 9.26, "resistivity_times_mean_free_path_1e-16_ohm_m2": 13.2, "lowest_plasma_frequency_eV": 4.9, "highest_plasma_frequency_eV": 6.7, "resistivity_times_mean_free_path_along_best_axis_1e-16_ohm_m2": 11.2, "resistivity_times_mean_free_path_along_worst_axis_1e-16_ohm_m2": 20.4}, "ground_state": {"method": "r²SCAN", "program": "dft", "energy_above_hull_meV_per_atom": 44, "magnetic_order": "none"}, "notes_on_the_results": {"notes": ["The plasma frequency is 6.70 eV in the ab plane and 4.90 along c, with a root mean square of 6.16. On their own k-mesh, these sums have 0.22 states per eV and atom at the Fermi level.", "The resistivity times λ is 11.2 × 10⁻¹⁶ Ω m² in the ab plane and 20.4 along c, with a harmonic mean of 13.2."]}, "run_times": {"this_property": ["r²SCAN single point with band energies (10 atoms, 324 k-points, bands at 77 k-points): 19 s on 4 vCPUs (AMD EPYC).", "r²SCAN single point with band energies, 18 runs (10 atoms, 324 k-points): from 8 s (bands at 162 k-points) to 21 s (bands at 961 k-points) on 16 vCPUs (AMD EPYC), summing to 4.4 min.", "BoltzTraP2, band interpolation and Boltzmann transport, 5 runs (10 atoms, 9 bands): from 10 s (390 irreducible k-points) to 44 s (2,420 irreducible k-points) on 4 vCPUs (AMD EPYC), summing to 1.9 min.", "BoltzTraP2, band interpolation and Boltzmann transport (10 atoms, 9 bands, 6,727 irreducible k-points): 4.8 min on 32 vCPUs (AMD EPYC).", "Together these used 3.9 vCPU-hours."]}}